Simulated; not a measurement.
{"formula": "La2Mo3O12", "space_group": "C2/c", "property": "surface energy and band edges", "of": {"face": "(0 1 0)", "termination": "2 O, with 4 O at 0.29 Å beneath it as cut"}, "method": {"name": "r²SCAN on a slab, with HSE06 for the band edges that are marked so", "program": "dft", "known_error": "In our tests on ten faces, ionisation energies were on average 0.4 eV off in HSE06 and 0.8 in r²SCAN, and up to 1.1 and 1.7 too low (MgO), and seven faces' affinities 0.3 and 0.4 eV off on average, and up to 0.9 and 1.2; the surface energy is untested."}, "notes": ["The cut breaks 9.2 La–O (2.46 to 2.55 Å) bonds per nm², for the two new faces together.", "The slab is bare and stoichiometric. A learned potential (PET-OMat) chose its cut and starting positions, from which r²SCAN relaxed it, with its middle held. A reconstruction may have been missed.", "The remaining notes are on the crystal's structure and ground state.", "In a wide-gap oxide of Ti, V, Nb, Ta, Mo or W, the gap in r²SCAN is typically 0 to 15% below the measured edge of absorption, by our tests."], "structure": {"cell": {"a": 7.594, "b": 11.909, "c": 12.035, "beta": 108.26}, "sites": [["La", "8f", 0.1706, 0.1236, 0.0908], ["Mo", "4e", 0, 0.8751, 0.25], ["Mo", "8f", 0.1656, 0.3708, 0.5746], ["O", "8f", 0.0169, 0.447, 0.9007], ["O", "8f", 0.0621, 0.2748, 0.4616], ["O", "8f", 0.1203, 0.2036, 0.8797], ["O", "8f", 0.157, 0.0442, 0.4576], ["O", "8f", 0.1622, 0.0385, 0.7168], ["O", "8f", 0.232, 0.1978, 0.291]], "relaxed_in": "r²SCAN", "starting_structure": "a calculated one from the Materials Project", "slab": {"atoms": 102, "thickness_A": 17.9, "surface_cell": {"a": 7.59, "b": 12.03, "gamma": 108.3}}}, "values": {"surface_energy_J_per_m2": 0.49, "ionisation_energy_eV": 8.08, "electron_affinity_eV": 4.05, "ionisation_energy_hse06_eV": 8.84, "electron_affinity_hse06_eV": 3.74, "gap_at_face_eV": 4.03, "tensile_surface_stress_averaged_over_directions_N_per_m": 0.2, "outer_atoms_move_out_from_slab_middle_A": {"O": 0.29}}, "ground_state": {"method": "r²SCAN", "program": "dft", "energy_above_hull_meV_per_atom": 0, "magnetic_order": "none"}, "notes_on_the_results": {"notes": ["Another cut of this face gives 0.49 J/m²."]}, "run_times": {"this_property": ["The learned potential PET-OMat, first guess at the structure, which DFT may not use (34 atoms): 16 s on 4 vCPUs (AMD EPYC).", "The learned potential PET-OMat, screening and relaxations of candidate slabs, 5 runs: from 10 s (at most 128 atoms) to 19 min (at most 128 atoms, 12 faces) on 16 vCPUs (AMD EPYC), summing to 45 min.", "r²SCAN relaxation in a fixed cell, 2 runs (68 atoms, 6 k-points, cell with vacuum, 9 steps): 2.1 to 2.7 min each on 4 vCPUs (Intel Xeon 6975P-C).", "r²SCAN relaxation in a fixed cell, 6 runs (cell with vacuum): from 34 s (68 atoms, 6 k-points, 7 steps) to 9.4 min (272 atoms, 4 k-points, 10 steps) on 16 vCPUs (AMD EPYC), summing to 20 min.", "r²SCAN single point, 8 runs: from 14 s (68 atoms, 6 k-points, cell with vacuum) to 3.2 min (272 atoms, 4 k-points, cell with vacuum) on 16 vCPUs (AMD EPYC), summing to 7.3 min.", "r²SCAN single point, 6 runs: from 21 s (68 atoms, 2 k-points, cell with vacuum) to 90 s (68 atoms, 6 k-points, cell with vacuum) on 4 vCPUs, summing to 3.9 min.", "r²SCAN single point with band energies, 4 runs (cell with vacuum): from 96 s (102 atoms, 6 k-points, bands at 17 k-points) to 12 min (272 atoms, 4 k-points, bands at 14 k-points) on 16 vCPUs (AMD EPYC), summing to 17 min.", "r²SCAN single point with band energies (34 atoms, 12 k-points, bands at 1 k-point): 17 s on 4 vCPUs (AMD EPYC).", "HSE06 single point with band energies (34 atoms, 12 k-points, bands at 1 k-point): 21 s on 16 vCPUs (AMD EPYC).", "HSE06 single point, 3 runs (68 atoms, 2 k-points, cell with vacuum): 44 to 57 s each on 16 vCPUs (AMD EPYC), summing to 2.5 min.", "Together these used 25 vCPU-hours.", "These runs were for 4 cuts of its faces together."]}}